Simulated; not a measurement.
{"property": "binding energies and charge levels of a defect pair", "host": "wurtzite GaN", "formula": "GaN", "space_group": "P6_3mc", "defect": "Ge on a site of Ga next to an interstitial H", "symbol": "Ge_Ga–H_i", "method": "The defects' values and the gaps are calculated by DFT, and not measured. The main ones are the hybrid HSE06's, with r²SCAN's beside them where those were obtained. The program is the DFT code, a plane-wave PAW code, at 420 eV, with one mean-value k-point in each supercell. In every functional the cell is held at r²SCAN's lattice, and the host's sites and the distances between them are r²SCAN's. At each charge r²SCAN relaxed many starts in the small cell (sites, bonds made or broken, spins and random moves), and the best of those in the main cell. HSE06 then relaxed the best few at the charges that might be stable, with further starts where a carrier might settle on one atom. Charged cells have Kumagai and Oba's correction (Phys. Rev. B 89, 195205), by our own code, with the static permittivity. Band edges are the perfect crystal's in the same functional, a hybrid's from a coarse mesh plus r²SCAN's change to a fine one, and they aren't shifted to the measured gap. As a check of the size, r²SCAN's lowest structures were relaxed again in the large cell. There is no spin–orbit coupling, dispersion term or vibrational energy. Each run's spin is collinear and fixed. Open shells with no net spin were tried only on dangling bonds in a covalent crystal, or where some moments had turned over by themselves. Holes on separate anions were mostly tried only with parallel spins, so their net spin is undecided.", "known_error": "Against 60 measured levels of pairs, most of them in Si and none a deep one in an oxide, this method's HSE06 missed by 0.09 eV on average and by at most 0.42, so close levels or spins may be in the wrong order, and 14 of the 60 came out metastable or at or beyond a band's edge. Against 18 measured binding energies HSE06 missed by 0.21 eV on average and by at most 0.74, nearly always binding too strongly. Other functionals' values weren't checked against measurements. Levels in wide-gap oxides and nitrides are probably less sure, since they move with the share of exact exchange. The large cell moved about 95% of r²SCAN's levels and bindings by 0.09 eV or less, though it tends to move a layered host's further. Searching 61 defects again, with three times the random moves, found a lower state in HSE06 for 5 of them, by 0.2 to 0.5 eV, and at 7 of 183 stable charges.", "definitions": "The two parts are nearest neighbours of their kinds of site, and an interstitial lies beside its partner or on an atom beside it. A binding energy is the separate parts' energy less the pair's, so it's positive where they attract. At a fixed charge the parts share it in the cheapest way that their counted states allow, which may leave a hole (h⁺) or an electron (e⁻) to the crystal. At a given Fermi level each has its own stable charge, and electrons come and go at that level. A neutral defect is the lowest of its neutral state and its charged ones with their carriers given to the crystal, at the band's edge or self-trapped. Each charge has the lowest sites, shape and spin that were found for it, so a level may join states on unlike sites. Levels are thermodynamic. Stable charges, structures and unlabelled values are HSE06's. A level at or just beyond an edge is of a localised state, and may lie inside the real gap, above all where HSE06's is too narrow. Another functional's values are for the same charges, from its own valence band, and may lie outside its own gap. They're left out where no such state was obtained in it, or its lowest isn't counted. A state isn't counted if a carrier has over 30% of its weight spread on the far half of the atoms, so shallow, hydrogen-like levels are missing, and such a donor or acceptor shows as charged across the gap. Nor is one in which the host breaks down at an extreme charge, by joining its anions with more holes than the parts bring or by further atoms leaving their sites, though most that have a milder charge's shape do count, as do most pairs with v_O at +2. Such states weren't searched in full. A state's energy is its cell's less the perfect cell's, with its electrons exchanged at the valence band's top and no reservoir for its atoms. Its nearest atoms are in Å from its middle. An atom's moment is the spin in its share of the cell, which can be a neighbour's dangling bond's. A small v is a vacancy.", "notes_with_values_in_HSE06_unless_they_name_another_method": [], "band_gap_eV": {"HSE06": 3.2, "r2SCAN": 2.35}, "binding_energies": {"at_fixed_charge": [{"reaction": "Ge_Ga(+1) + H_i(+1) → Ge_Ga–H_i(+2)", "binding_eV": {"HSE06": -0.44, "r2SCAN": -0.44, "r2SCAN_in_the_large_cell": -0.43}}, {"reaction": "Ge_Ga(+1) + H_i(-1) → Ge_Ga–H_i(0)", "binding_eV": {"HSE06": 0.71, "r2SCAN": 0.71, "r2SCAN_in_the_large_cell": 0.71}}], "by_fermi_level_in_HSE06": [{"fermi_level": "the valence band's top", "reaction": "Ge_Ga(+1) + H_i(+1) → Ge_Ga–H_i(+2)", "binding_eV": {"HSE06": -0.44}}, {"fermi_level": "mid-gap", "reaction": "Ge_Ga(+1) + H_i(+1) → Ge_Ga–H_i(+2)", "binding_eV": {"HSE06": -0.44}}, {"fermi_level": "the conduction band's bottom", "reaction": "Ge_Ga(+1) + H_i(-1) → Ge_Ga–H_i(0)", "binding_eV": {"HSE06": 0.71}}], "between_neutral_defects_in_HSE06": {"binding_eV": {"HSE06": 1.45}, "with_their_carriers_in_the_crystal": ["Ge_Ga(+1)", "H_i(+1)"]}}, "stable_charges_in_HSE06": [2, 0], "charge_transition_levels": [{"transition": "(+2/0)", "above_valence_band_eV": {"HSE06": 2.25, "r2SCAN": 1.64, "r2SCAN_in_the_large_cell": 1.65}, "below_conduction_band_in_HSE06_eV": 0.94}], "levels_of_metastable_charges_between": [{"transition": "(+2/+1)", "above_valence_band_eV": {"HSE06": 2.94, "r2SCAN": 2.26}, "below_conduction_band_in_HSE06_eV": 0.25}, {"transition": "(+1/0)", "above_valence_band_eV": {"HSE06": 1.57, "r2SCAN": 1.02}, "below_conduction_band_in_HSE06_eV": 1.63}], "parts_alone": {"Ge_Ga": {"stable_charges_in_HSE06": [1], "charge_transition_levels": []}, "H_i": {"stable_charges_in_HSE06": [1, -1], "charge_transition_levels": [{"transition": "(+1/-1)", "above_valence_band_eV": {"HSE06": 2.83, "r2SCAN": 2.22, "r2SCAN_in_the_large_cell": 2.22}, "below_conduction_band_in_HSE06_eV": 0.37}], "levels_of_metastable_charges_between": [{"transition": "(0/-1)", "above_valence_band_eV": {"HSE06": 2.01, "r2SCAN": 1.48}, "below_conduction_band_in_HSE06_eV": 1.18}]}}, "states": [{"method": "HSE06", "charge": 2, "stable_for_fermi_levels_eV": [0.0, 2.25], "net_spin_μB": 0, "structure": "One Ge lies on a 4-fold site of Ga, with 4 N at 1.86 to 1.89 Å and 1 H at 2.32 Å. One H lies between the sites, with 1 N at 1.01 Å. Those two atoms are 2.32 Å apart. Of the host's other atoms, these have drawn apart: Ga–N from 1.95 to 2.99 Å.", "energy_eV": {"HSE06": -529.722}, "of_which_Kumagai_Oba_correction_eV": 0.687, "nearest_atoms": ["Ge 0.00 0.90 0.73", "H 0.00 -0.90 -0.73", "N 0.00 -0.93 0.28", "N 0.00 0.85 2.59", "N 1.53 1.71 0.04", "N -1.53 1.71 0.04", "Ga -0.01 -1.03 -2.71", "Ga 1.66 -1.96 0.72", "Ga -1.66 -1.96 0.72", "N 0.00 0.86 -2.63", "N 1.63 -1.95 -2.63", "N -1.63 -1.95 -2.64"], "next_state_found": {"method": "HSE06", "higher_by_eV": {"HSE06": 0.07}, "net_spin_μB": 0, "structure": "One Ge lies on a 4-fold site of Ga, with 4 N at 1.87 to 1.90 Å. One H lies between the sites, with 1 N at 1.03 Å. Those two atoms are 2.86 Å apart."}}, {"method": "HSE06", "charge": 1, "stable_for_fermi_levels_eV": null, "net_spin_μB": 1, "structure": "One Ge lies 0.36 Å from a 4-fold site of Ga, with 1 H at 1.78 Å and 3 N at 1.87 Å. One H lies between the sites, with 1 N at 1.04 Å. Those two atoms are 1.78 Å apart. Its largest moments, in μB, are 0.25 on Ge, 0.21 on H and 0.17 on N.", "energy_eV": {"HSE06": -526.778}, "of_which_Kumagai_Oba_correction_eV": 0.197}, {"method": "HSE06", "charge": 0, "stable_for_fermi_levels_eV": [2.25, 3.2], "net_spin_μB": 0, "structure": "One Ge lies on a 4-fold site of Ga, with 1 H at 1.66 Å and 4 N at 1.91 to 2.01 Å. One H lies between the sites, with 1 Ge at 1.66 Å, 2 Ga at 1.94 Å and 5 N at 2.24 to 2.32 Å. Those two atoms are 1.66 Å apart.", "energy_eV": {"HSE06": -525.212}, "of_which_Kumagai_Oba_correction_eV": 0, "nearest_atoms": ["Ge 0.00 0.77 -0.31", "H 0.00 -0.77 0.31", "N -1.63 0.12 -1.07", "N 1.63 0.12 -1.07", "N 0.00 1.05 1.60", "Ga -1.54 -1.75 -0.36", "Ga 1.54 -1.75 -0.36", "N 0.00 2.67 -0.96", "N 1.62 -1.79 1.61", "N -1.62 -1.79 1.61", "N 0.00 -2.74 -1.05", "Ga 1.60 0.06 2.23", "Ga -1.60 0.06 2.23", "Ga 0.00 -2.69 2.22"], "next_state_found": {"method": "HSE06", "higher_by_eV": {"HSE06": 0.33}, "net_spin_μB": 0, "structure": "One Ge lies on a 4-fold site of Ga, with 4 N at 1.88 to 1.89 Å. One H lies between the sites, with 3 Ga at 1.82 to 1.86 Å. Those two atoms are 2.65 Å apart."}}], "search": {"charges_tried": [-2, -1, 0, 1, 2, 3, 4], "r2SCAN_relaxations_in_the_small_cell": 397, "r2SCAN_relaxations_in_the_main_cell": 37, "HSE06_relaxations": 9}, "host_crystal": {"lattice": "relaxed in r²SCAN", "primitive_cell_Å": ["3.1830 0.0000 0.0000", "-1.5915 2.7566 0.0000", "0.0000 0.0000 5.1833"], "atoms_Å": ["Ga 0.0000 1.8377 0.0001", "Ga 1.5915 0.9189 2.5917", "N 0.0000 1.8377 1.9530", "N 1.5915 0.9189 4.5447"], "static_permittivity_in_r2SCAN_xx_yy_zz": [9.6, 9.6, 10.6], "supercells": {"small": {"atoms": 72, "nearest_image_Å": 9.9}, "main": {"atoms": 156, "nearest_image_Å": 12.6, "matrix": [[3, -1, 1], [-2, -3, 2], [1, -2, -2]], "k_point": [0.23, 0.27, 0.25]}, "large": {"atoms": 312, "nearest_image_Å": 16.4}}}, "run_times": ["search of many r²SCAN relaxations, four at a time, in the small cell, 11 runs (72 to 73 atoms): 733 to 1,285 s each on 16 vCPUs (AMD EPYC).", "r²SCAN relaxation, in the main cell, 38 runs: 49 to 323 s each on 8 vCPUs (AMD EPYC, Intel Xeon).", "HSE06 band edges, in the primitive cell (4 atoms): 11 s on 32 vCPUs (AMD EPYC).", "r²SCAN band edges, in the primitive cell, 2 runs (4 atoms): 6 to 9 s each on 32 vCPUs (AMD EPYC).", "HSE06 relaxation, in the main cell, 10 runs: 6 to 13 s each on one H100.", "r²SCAN relaxation, in the large cell: 58 s on 32 vCPUs (AMD EPYC).", "r²SCAN relaxation, in the large cell, 2 runs: 6 to 7 s each on one H100."]}